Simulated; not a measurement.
{"step": "Ru(C6H6)(chd)* → Ru(cyclo[CCHCHCHCHCH])(chd)* + H*", "covered_by": "CN*, 4 in the cell, or 2.5 a nm²", "abbreviations": {"chd": "1,3-cyclohexadiene, C6H8", "C6H6": "benzene, C6H6"}, "face": "Ru(0001)", "about": "Part of a network of reactions for the thermal atomic layer deposition of Ru on itself. The slab was cut from the crystal at rev-vdW-DF2's lattice (a = 2.711, c = 4.276 Å), and is 6.4 Å thick, with its lowest 50% of atoms held. In rev-vdW-DF2's tests of this slab with Cl, CO and an adatom, a finer k-mesh than the energies' moved an energy of adsorption by up to 0.01 eV (0.5%), a wider cell (where the site was the same) by 0.01 eV (0.6%), and more held layers by 0.07 eV (3.3%), where the percentages are of those energies' mean size.", "method": "Plane-wave PAW DFT in our DFT code. rev-vdW-DF2 made the structures and vibrations, from starts that learned potentials proposed, and r²SCAN+rVV10, optB88-vdW and RPBE are single points on those structures. optB88-vdW is close kin to rev-vdW-DF2, so their agreement shows little. RPBE has no dispersion, so it binds large fragments too weakly, to the slab and to each other. A star marks what is adsorbed. Energies are electronic, with no zero-point energy unless they say so. PET-MAD ran with D3 dispersion. The slab is Ru100, with its lowest 50 atoms held, in a cell of 1.59 nm² by 27.5 Å, with a dipole correction. Its k-mesh is 2×2 shifted for structures and 3×3 shifted for energies, which are extrapolated from a Gaussian smearing of 0.2 eV. Each energy had a search for lower electronic states. rev-vdW-DF2's also tested for a magnet, and the other methods have spin only where it found one. In a bond or a structure the slab's atoms are marked (s) and the layer's (l), and z is from the slab's highest atom under the layer alone. Atoms count as bonded within 1.22 times the sum of their covalent radii plus 0.1 Å, and hollows of different stacking aren't told apart. Wavenumbers are with the slab held still, so by the reduced mass the stretch of a bond to one of its atoms is too low, by up to about half where that atom is much the lighter. The layer is held still too, so the stretch of a heavy atom's bond to one of its light atoms can be several times too low. The layer's copies are spectators, and whatever the equation names is added to them. Every structure has that same count, which stay whole on the slab but are arranged anew, and its energy is taken against the layer alone, as its own search arranged it, which needn't be the lowest way. What is added can squeeze the spectators into the rest of a small cell, which can cost more than on a wide face at this coverage. Only a metal atom that is added, bare or in a complex, may bond to spectators, and not if one of its ligands is their like. Any other bond to one counts as another species, and so as another step. Whether such a layer would form, or last at a process's temperature, isn't tested here. Each reactant and product is at its lowest found, in a cell of its own with the whole layer. But Ru(C6H6)(chd)* was sought by landing the free molecule, so a lower form may lie behind a barrier. A path may pass through such a form, and the values still count from the given one.", "the_layer_alone_in_rev-vdW-DF2": {"copies_by_their_bonds": {"C to 3 Ru; N to 2 Ru": 4}}, "search": "The learned potential PET-MAD began 18 scans and 40 guesses with the bonds half made, tried tops in 64 further arrangements of the spectators, and refined the lowest. DFT tried 3 of its lowest paths, and a lower one may exist. Moves between sites, of the spectators too, are taken to be faster than the step.", "known_errors": ["Against 15 barriers of small molecules on Ru, Rh, Ir and NiAl, derived from measurements (three are those of functionals that match molecular beams, one of them RPBE), the mean absolute error was 0.41 eV (46% of the mean size) in rev-vdW-DF2, 0.50 (55%) in r²SCAN+rVV10, 0.35 (39%) in optB88-vdW and 0.16 (18%) in RPBE. On average rev-vdW-DF2 put the 7 from the gas 0.56 eV (77%) too low, the 5 splittings on the surface 0.29 eV (31%) too low and the 3 recombinations 0.28 eV (22%) too high. In rev-vdW-DF2, 29 differences between them of over 0.2 eV (0.87 on average) were 58% off, and 86% had the right sign. So rev-vdW-DF2 missed our pass mark (0.2 eV and 25%, with differences under 50% off and 85% right in sign). RPBE met it. Trends between faces are barely tested. No measured case had a halogen, a precursor or a large ligand, or was on Mo or a silicide.", "In all 26 whole reactions that were checked against tabulated enthalpies (of metal halides, carbonyls and RuO₄), all four methods put the way from the gaseous precursor to the film too far uphill, by a mean 1.6 to 1.9 eV a molecule (47% to 57% of the mean size). Their spread doesn't show this error, and how it's shared among the steps is unknown.", "That check is of clean faces. Among spectators only two values were checked, water's binding among O on Ru and CO's barrier to burning among O on Rh (with 0.44 of a layer, against the measured 0.5), and the mean absolute error was 0.18 eV (20% of the mean size) in rev-vdW-DF2, 0.33 (37%) in r²SCAN+rVV10, 0.18 (21%) in optB88-vdW and 0.27 (30%) in RPBE. These are too few for a pass.", "A lower arrangement may exist. A fragment that is no step's reactant has seldom had such a start.", "Of 161 random states and tops on covered faces, a search twice as long from another seed found one lower by over 0.1 eV for 29 (18%), by 1.12 eV at most, and only a higher one for 25. It found one for 1 of the 2 that had none.", "In 14 random cases with no spin in the narrower cells, VASP's r²SCAN+rVV10 gave the saddles' heights over their two ends within 0.008 eV of this program's on average (1.0% of their mean size), and 0.04 eV at worst."], "outcome": "The top is a saddle that was converged on DFT's forces, with a negative curvature along its mode. DFT relaxations from its two sides gave the structures before and after it. Those could stop at 0.05 eV/Å, so either may be a shelf and no true minimum.", "top_above_the_reactants_eV": {"covered": {"rev-vdW-DF2": 0.76, "r²SCAN+rVV10": 0.81, "optB88-vdW": 0.76, "RPBE": 0.68, "range": "0.13 eV, 17% of their mean size (0.05 eV without RPBE)"}, "clean": {"rev-vdW-DF2": 0.69, "r²SCAN+rVV10": 0.74, "optB88-vdW": 0.68, "RPBE": 0.53}}, "top_above_the_free_molecule_eV": {"covered": {"rev-vdW-DF2": -1.33, "r²SCAN+rVV10": -1.65, "optB88-vdW": -1.27, "RPBE": 0.72, "range": "2.37 eV, 191% of their mean size (0.38 eV without RPBE)", "signs": "differ, but only by RPBE's"}, "clean": {"rev-vdW-DF2": -1.06, "r²SCAN+rVV10": -1.41, "optB88-vdW": -0.97, "RPBE": 0.73}}, "top_above_the_products_eV": {"covered": {"rev-vdW-DF2": 3.59, "r²SCAN+rVV10": 3.7, "optB88-vdW": 3.49, "RPBE": 2.55, "range": "1.15 eV, 35% of their mean size (0.21 eV without RPBE)"}, "clean": {"rev-vdW-DF2": 3.17, "r²SCAN+rVV10": 3.32, "optB88-vdW": 3.11, "RPBE": 2.28}}, "reaction_energy_eV": {"covered": {"rev-vdW-DF2": -2.83, "r²SCAN+rVV10": -2.88, "optB88-vdW": -2.73, "RPBE": -1.87, "range": "1.01 eV, 39% of their mean size (0.15 eV without RPBE)", "signs": "agree"}, "clean": {"rev-vdW-DF2": -2.48, "r²SCAN+rVV10": -2.58, "optB88-vdW": -2.43, "RPBE": -1.74}}, "rise_of_the_top_from_the_clean_face_eV": {"rev-vdW-DF2": -0.26, "r²SCAN+rVV10": -0.24, "optB88-vdW": -0.3, "RPBE": -0.01, "range": "0.29 eV, 143% of their mean size (0.06 eV without RPBE)", "signs": "too near zero to tell"}, "rates": {"about": "By transition-state theory, at kT/h over the highest in free energy of the top and the two sides, with no tunnelling, diffusion or count of equivalent paths. Where two fragments meet, a constant is per site, and is to be multiplied by both coverages. The adsorbate's atoms vibrate harmonically on a rigid slab, with imaginary modes and those under 50 cm⁻¹ raised to that, which understates the entropy of what is loosely bound. They leave out the layer's own vibrations and the entropy of its arrangements.", "°C": [200, 300, 400], "forward": {"rev-vdW-DF2_zero_point_change_to_the_top_eV": -0.14, "rev-vdW-DF2_prefactor_over_the_top_at_300_°C_per_s": "5.0e+12", "log10_rate_constant_per_s": {"rev-vdW-DF2": [6.1, 7.3, 8.1], "r²SCAN+rVV10": [5.4, 6.8, 7.7], "optB88-vdW": [6.0, 7.2, 8.1], "RPBE": [6.8, 7.9, 8.7], "range": [1.4, 1.1, 1.0], "range_without_RPBE": [0.7, 0.5, 0.4]}}, "backward": {"rev-vdW-DF2_zero_point_change_to_the_top_eV": -0.03, "rev-vdW-DF2_prefactor_over_the_top_at_300_°C_per_s": "1.6e+14", "log10_rate_constant_per_s": {"rev-vdW-DF2": [-23.8, -17.1, -12.3], "r²SCAN+rVV10": [-24.9, -18.0, -13.1], "optB88-vdW": [-22.6, -16.1, -11.6], "RPBE": [-12.7, -7.9, -4.6], "range": [12.2, 10.1, 8.5], "range_without_RPBE": [2.3, 1.9, 1.5]}}, "from_the_gas": {"about": "Of an ideal gas that is trapped at every collision, and then either leaves or takes this step, on 15 sites a nm². It assumes a free way to where the path begins, which may be a ready hole in the layer, so the real chance may be orders of magnitude lower.", "collisions_per_site_and_s_at_10_Pa": [5000.0, 4600.0, 4200.0], "log10_chance_per_collision_if_the_way_in_is_free": {"rev-vdW-DF2": [0.0, 0.0, 0.0], "r²SCAN+rVV10": [0.0, 0.0, 0.0], "optB88-vdW": [0.0, 0.0, 0.0], "RPBE": [-11.8, -10.5, -9.6], "range": [11.8, 10.5, 9.6], "range_without_RPBE": [0.0, 0.0, 0.0]}}}, "in_rev-vdW-DF2": {"apart": {"Ru(C6H6)(chd)*": "C to 1 Ru (×5)", "Ru(cyclo[CCHCHCHCHCH])(chd)*": "Ru to 3 Ru; C to 1 Ru (×6); Ru to a spectator's C; Ru to a spectator's N", "H*": "H to 3 Ru"}, "along_the_path": {"before": {"eV_against_the_top_on_the_structures_mesh": -0.71, "parting_C24–H25_Å": 1.09, "bonded": "C to 1 Ru (×6)"}, "top": {"eV_against_the_top_on_the_structures_mesh": 0.0, "parting_C24–H25_Å": 1.57, "bonded": "C to 1 Ru (×2); C to 3 Ru; H to 1 Ru"}, "after": {"eV_against_the_top_on_the_structures_mesh": -0.63, "parting_C24–H25_Å": 2.7, "bonded": "C to 1 Ru (×2); C to 3 Ru; H to 3 Ru"}}, "at_the_top": {"bonds_to_the_slab_Å": {"C22–Ru(s)": [2.28], "C24–Ru(s)": [2.1, 2.41, 2.49], "H25–Ru(s)": [1.68], "C26–Ru(s)": [2.27]}, "own_bonds_Å": {"Ru1–C2": 2.14, "Ru1–C4": 2.13, "C2–C4": 1.43, "Ru1–C6": 2.17, "C4–C6": 1.43, "C6–C8": 1.52, "C8–C11": 1.54, "Ru1–C14": 2.17, "C2–C14": 1.43, "C11–C14": 1.52, "Ru1–C16": 2.21, "Ru1–C18": 2.29, "C16–C18": 1.41, "Ru1–C20": 2.18, "C18–C20": 1.42, "Ru1–C22": 2.22, "C20–C22": 1.45, "Ru1–C24": 2.3, "C22–C24": 1.49, "Ru1–C26": 2.26, "C16–C26": 1.45, "C24–C26": 1.48}, "bader_charge_e": 0.04, "bader_charges_e": {"Ru1": 0.67, "C2": -0.1, "C4": -0.1, "C6": -0.1, "C8": 0.05, "C11": 0.05, "C14": -0.12, "C16": -0.09, "C18": -0.05, "C20": -0.08, "C22": -0.21, "C24": -0.27, "C26": -0.2}, "work_function_eV": {"the_layer_alone": 5.78, "with_it": 4.56}, "wavenumbers_cm-1": "854i 35 43 56 68 81 118 126 145 173 194 208 314 359 365 374 395 427 447 454 509 516 552 560 587 603 616 744 761 782 815 828 829 846 865 876 883 896 916 926 955 977 984 996 997 1004 1053 1101 1102 1118 1127 1161 1166 1220 1245 1274 1301 1316 1328 1347 1387 1412 1415 1428 1442 1449 1451 1784 2899 2912 2957 2971 3020 3025 3038 3071 3074 3084 3096 3098 3108", "to_the_nearest_spectators_Å": ["H23–C(l) 2.27", "H17–N(l) 2.52", "H27–N(l) 2.56"], "structure_Å": "Ru1 0.00 0.00 3.99; C2 1.16 -0.99 5.50; H3 2.22 -0.76 5.62; C4 0.14 -0.18 6.11; H5 0.40 0.68 6.72; C6 -1.20 -0.50 5.72; H7 -1.98 0.22 6.02; C8 -1.66 -1.93 5.56; H9 -1.95 -2.33 6.55; H10 -2.57 -1.95 4.94; C11 -0.56 -2.80 4.91; H12 -0.93 -3.27 3.99; H13 -0.27 -3.63 5.58; C14 0.67 -1.97 4.58; H15 1.41 -2.46 3.94; C16 -1.34 1.46 3.01; H17 -2.31 1.81 3.35; C18 -0.17 2.19 3.33; H19 -0.24 3.10 3.92; C20 1.10 1.63 3.04; H21 2.02 2.12 3.39; C22 1.22 0.47 2.19; H23 2.16 -0.08 2.23; C24 0.01 -0.24 1.70; H25 0.27 -1.79 1.71; C26 -1.30 0.28 2.16; H27 -2.16 -0.39 2.20; Ru(s) 1.43 0.82 -0.05; Ru(s) 0.12 -1.54 0.06; Ru(s) -1.31 0.77 -0.06; C(l) 4.22 -0.53 1.38; N(l) -3.97 2.99 1.85; N(l) -3.34 -2.64 1.91"}}, "notes": ["Some of the clean face's values are from a cell of another width."], "doubts": ["The barrier to getting through the layer from the gas has no estimate here, and may be what limits this step.", "Some of these results are doubtful; see the notes after them."], "notes_on_the_results": {"doubts": ["Ru(cyclo[CCHCHCHCHCH])(chd)* has a ring that lies on the surface, and holds its Ru by only one carbon, so it's well on the way to splitting.", "Ru(cyclo[CCHCHCHCHCH])(chd)* on the clean face has a ring that lies on the slab, and holds its Ru by only one carbon, so it's well on the way to splitting."]}, "run_times": ["a search for a fragment's layers with the learned potential PET-MAD (150 atoms): 4,955 s on 16 vCPUs (Intel Xeon).", "anneals by molecular dynamics, and relaxations with a learned potential, and not DFT (108 atoms): 60 s on one shared H100.", "relaxations with a learned potential, and not DFT (108 atoms): 1 s on one shared H100.", "rev-vdW-DF2 relaxation of a slab in our DFT code, 4 runs (108 atoms): 105 to 547 s each on 16 vCPUs (AMD EPYC, Intel Xeon).", "rev-vdW-DF2 single point on a slab in our DFT code, with a search for lower electronic states, 3 runs (108 atoms): 250 to 1,599 s each on 16 vCPUs (AMD EPYC, Intel Xeon).", "a search for a fragment's poses with the learned potential PET-MAD (127 atoms): 364 s on 16 vCPUs (AMD EPYC).", "a search for a step's saddles with the learned potential PET-MAD, 2 runs (127 to 135 atoms): 897 to 1,589 s each on 16 vCPUs (AMD EPYC, Intel Xeon).", "a search for a fragment's poses among spectators with the learned potential PET-MAD (135 atoms): 890 s on 16 vCPUs (AMD EPYC).", "rev-vdW-DF2 search for a saddle and its ends in our DFT code, with the learned potential PET-MAD choosing the steps (135 atoms): 3,119 s on 16 vCPUs (AMD EPYC).", "r²SCAN+rVV10 single point on a slab in our DFT code, with a search for lower electronic states, 2 runs (108 to 135 atoms): 533 to 816 s each on 16 vCPUs (AMD EPYC, Intel Xeon).", "optB88-vdW single point on a slab in our DFT code, with a search for lower electronic states, 2 runs (108 to 135 atoms): 183 to 209 s each on 16 vCPUs (Intel Xeon).", "RPBE single point on a slab in our DFT code, with a search for lower electronic states, 2 runs (108 to 135 atoms): 105 to 126 s each on 16 vCPUs (AMD EPYC).", "a run of our DFT code that needed more memory (135 atoms): 1,289 s on 16 vCPUs (AMD EPYC).", "rev-vdW-DF2 single point on a slab in our DFT code, with a search for lower electronic states (135 atoms): 497 s on 32 vCPUs (AMD EPYC).", "rev-vdW-DF2 force constants of an adsorbate by finite differences in our DFT code, 5 runs (135 atoms): 1,263 to 8,129 s each on 16 vCPUs (AMD EPYC, Intel Xeon)."]}